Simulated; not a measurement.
{"formula": "SrCaPdAu", "space_group": "F-43m", "property": "Bader charges", "method": {"name": "r²SCAN, with Bader's analysis of the density", "program": "our DFT code", "known_error": "In our tests on over 100 crystals, our DFT code's and VASP's mean charges of an element differed by 0.01 e in the median, and by about 0.3 e at most, in perchlorates, where our DFT code's match a calculation with all the electrons."}, "notes": ["A Bader charge is not an oxidation state: in a salt it's usually smaller, and in an alloy it also counts how the atoms share the space.", "Our own script averages the atoms' charges, and gives any maximum of the density on a bond between two like atoms of a non-metal or metalloid to those atoms.", "Electrons between the atoms, as in an electride, count as an atom's unless the density has a maximum there.", "The values leave out spin–orbit coupling."], "values": {"mean_charges_e": {"Sr": 1.32, "Ca": 1.37, "Pd": -1.33, "Au": -1.36}, "mean_basin_volumes_Å3": {"Sr": 18.3, "Ca": 14.5, "Pd": 31.9, "Au": 33.8}}, "structure": {"cell": {"a": 7.331}, "sites": [["Sr", "4a", 0, 0, 0], ["Ca", "4b", 0.5, 0.5, 0.5], ["Pd", "4c", 0.25, 0.25, 0.25], ["Au", "4d", 0.75, 0.75, 0.75]], "relaxed_in": "r²SCAN", "starting_structure": "a calculated one from the Alexandria database"}, "ground_state": {"method": "r²SCAN", "program": "our DFT code", "energy_above_hull_meV_per_atom": 78, "magnetic_order": "none"}, "run_times": {"this_property": ["Our DFT code, r²SCAN single point with Bader charges (4 atoms, 13×13×13 k-mesh): 21 s on 4 vCPUs (Intel Xeon)."]}}